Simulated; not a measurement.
{"formula": "NaPbPdF6", "space_group": "P4_2nm", "property": "relaxed structure and formation energy", "method": {"name": "r²SCAN", "program": "dft", "known_error": "On oxides and halides in our tests, it missed measured formation enthalpies by 0.07 eV per atom and volumes by 1% on average. Its competing phases and elements may have used any of our builds. Put on one zero, their energies agreed within 0.13 meV per atom in nine of ten, but about one magnetic run in fifty ended in another state."}, "notes": ["A learned potential took the relaxation's first steps, and DFT finished it. No distortion of lower symmetry was looked for, except any that an order of spins or orbitals brings, so the crystal may be unstable against one.", "The values with spin–orbit coupling rest on a further run, with no atom moved and the spins started along c. All the others leave it out. In our tests on four compounds of Pb, formation energies lay 0.12 eV per atom below measured enthalpies on average without the coupling, and 0.03 below with it.", "The hull is built from a list of measured and predicted phases of these elements, in the same method. Most of those were relaxed by a learned potential and then loosely by DFT, which in a few left the potential's cell as it was.", "In our tests the cohesive energies of 22 transition metals missed by 0.4 eV per atom on average, and a compound carries its elements' errors in proportion.", "Without spin–orbit coupling, which lowers free atoms of Tl, Pb, Bi and Po, the cohesive energy is too high.", "A label such as F1 counts that element's sites, in the structure's order.", "The formation energy is relative to bcc Na, fcc Pb, fcc Pd (ferromagnetic in r²SCAN, unlike the real metal; the moments lower that metal by about 10 meV per Pd atom) and F₂ molecules.", "Our list of phases has no other structure of this formula, so none was compared.", "r²SCAN can choose the wrong magnetic order, or give one to a crystal that really has none."], "caution": "Some of these results are doubtful; see the notes after them.", "structure": {"cell": {"a": 5.183, "c": 10.631}, "sites": [["Na", "2a", 0, 0, 0], ["Pb", "2a", 0, 0, 0.3367], ["Pd", "2a", 0, 0, 0.6666], ["F", "4c", 0.1771, 0.1771, 0.8204], ["F", "4c", 0.1897, 0.1897, 0.5188], ["F", "4c", 0.2357, 0.2357, 0.1633]], "relaxed_in": "r²SCAN", "before_relaxation": {"source": "a calculated one from the Alexandria database", "space_group": "P4_2nm", "cell": {"a": 5.268, "c": 10.765}, "sites": [["Na", "2a", 0, 0, 0], ["Pb", "2a", 0, 0, 0.3368], ["Pd", "2a", 0, 0, 0.6676], ["F", "4c", 0.1792, 0.1792, 0.8207], ["F", "4c", 0.1884, 0.1884, 0.5179], ["F", "4c", 0.2349, 0.2349, 0.1656]]}}, "values": {"formation_energy_eV_per_atom": -2.16, "energy_above_hull_meV_per_atom": 61, "cohesive_energy_eV_per_atom": 3.63, "band_gap_eV": 0.81, "gap_is_direct": false, "least_direct_gap_eV": 0.94, "density_g_per_cm3": 5.24, "volume_Å3_per_atom": 15.86, "magnetic_order": "ferromagnetic", "kind_of_order_is_decided_in_this_method": false, "net_moment_μB_per_formula_unit": 1.0, "formation_energy_with_spin_orbit_eV_per_atom": -2.121, "band_gap_with_spin_orbit_eV": 0.8, "dimensions_of_bonding": 3, "is_polar": true, "nearest_neighbours_Å": {"Pd–F": 1.94, "Na–F": 2.28, "Pb–F": 2.37}, "neighbours": {"Na": "6 F (2 at 2.28, 2 at 2.31 and 2 at 2.45 Å) [NaF₆ octahedron, angles 68 to 101°]", "Pb": "6 F (2 at 2.37, 2 at 2.38 and 2 at 2.53 Å) [PbF₆ octahedron, angles 71 to 101°]", "Pd": "6 F (2 at 1.94, 2 at 2.09 and 2 at 2.10 Å) [PdF₆ octahedron, angles 77 to 100°]", "F1": "1 Pd at 2.09 Å, 1 Na at 2.31 Å and 1 Pb at 2.37 Å", "F2": "1 Pd at 2.10 Å, 1 Na at 2.28 Å and 1 Pb at 2.38 Å", "F3": "1 Pd at 1.94 Å, 1 Na at 2.45 Å and 1 Pb at 2.53 Å"}, "shortest_distances_of_other_pairs_Å": {"Pb–Pd": 3.51, "Na–Pd": 3.54, "Na–Pb": 3.58}, "lowest_mixture_of_other_formulas": [{"formula": "Na2PdF6", "space_group": "P321", "share_of_atoms": 0.5, "formation_energy_eV_per_atom": -2.256, "structure_is_from": "the Materials Project"}, {"formula": "Pb2PdF6", "space_group": "Cmce", "share_of_atoms": 0.5, "formation_energy_eV_per_atom": -2.185, "structure_is_from": "the Materials Project"}], "energy_above_that_mixture_meV_per_atom": 61}, "notes_on_the_results": {"notes": ["Another state ties with parallel spins, which are shown by convention.", "Through its 6 F, Na shares edges with 1 Pb and 1 Pd, and corners with 4 Pb and 4 Pd. Through its 6 F, Pb shares edges with 1 Na and 1 Pd, and corners with 4 Na and 4 Pd. Through its 6 F, Pd shares edges with 1 Na and 1 Pb, and corners with 4 Na and 4 Pb.", "The magnetic order is undecided, since the lowest states are too close to rank with confidence.", "The band gap is indirect, from a point near k = (0.45, 0, 0) to Γ. Both edges of the gap belong to the majority spin. The least direct gap within one spin lies at a point near k = (0.36, 0.01, 0). Here k is in the reciprocal axes of the conventional cell.", "Without a U, the gap in r²SCAN of a compound with moments on an open d shell can be several times too narrow."]}, "run_times": {"relaxation_and_ground_state": ["The learned potential PET-MAD, first guess at the structure, which DFT may not use (18 atoms): 11 s on 4 vCPUs (AMD EPYC).", "r²SCAN single point, 6 runs (18 atoms): from 18 s (75 k-points, light settings) to 66 s (128 k-points, spin-polarised) on 4 vCPUs (Intel Xeon), summing to 4.2 min.", "r²SCAN single point, 6 runs (spin-polarised): from 10 s to 42 s (both of those: 36 atoms, 32 k-points, light settings) on 16 vCPUs (Intel Xeon), summing to 2.1 min.", "r²SCAN relaxation (18 atoms, 64 k-points, spin-polarised, 8 steps): 12 s on 16 vCPUs (AMD EPYC).", "r²SCAN single point with band energies, 4 runs (18 atoms, spin-polarised): from 16 s (75 k-points, bands at 21 k-points) to 34 s (128 k-points, bands at 64 k-points) on 16 vCPUs (Intel Xeon), summing to 99 s.", "r²SCAN+SOC single point with band energies (18 atoms, 75 k-points, bands at 21 k-points): 42 s on 16 vCPUs (Intel Xeon).", "Together these used 92 vCPU-minutes."]}}